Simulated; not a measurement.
{"fragment": "AlBrI2", "formula": "AlBrI2", "face": "Al₃Ti(110)", "about": "Part of a network of reactions for the thermal atomic layer deposition of Al3Ti on itself. The slab was cut from the crystal at rev-vdW-DF2's lattice (a = 3.833, c = 8.610 Å), and is 8.1 Å thick, with its lowest 57% of atoms held and Al outermost. In rev-vdW-DF2 it had the lowest surface energy of 23 endings of 9 low-index faces that aren't polar, each in its smallest cell, at chemical potentials midway between those of the film's equilibria with its two neighbouring solids. In rev-vdW-DF2's tests of this slab with Cl, CO and an adatom, a finer k-mesh than the energies' moved an energy of adsorption by up to 0.03 eV (1.9%), a wider cell (where the site was the same) by 0.007 eV (0.5%), and more held layers by 0.07 eV (4.5%), where the percentages are of those energies' mean size.", "method": "Plane-wave PAW DFT. rev-vdW-DF2 made the structures and vibrations, from starts that learned potentials proposed, and r²SCAN+rVV10, optB88-vdW and RPBE are single points on those structures. optB88-vdW is close kin to rev-vdW-DF2, so their agreement shows little, and RPBE has no dispersion, so it binds large fragments too weakly. A star marks what is adsorbed. Each fragment is alone in its cell on a clean face, where a film that grows is crowded and rough. Energies are electronic, with no zero-point energy unless they say so. The slab is Al66Ti18, with its lowest 48 atoms held, in a cell of 1.40 nm² by 25 Å, with a dipole correction. Its k-mesh is 2×2 shifted for structures and 3×3 shifted for energies, which are extrapolated from a Gaussian smearing of 0.2 eV. Each energy had a search for lower electronic states. rev-vdW-DF2's also tested for a magnet, and the other methods have spin only where it found one. Free molecules and solids were relaxed in rev-vdW-DF2 too, in cells and meshes of their own, and each method has one cutoff for them and the slab. Atoms count as bonded within 1.22 times the sum of their covalent radii plus 0.1 Å, and hollows of different stacking aren't told apart. Wavenumbers are with the slab held still, so by the reduced mass the stretch of a bond to one of its atoms is too low, by up to about half where that atom is much the lighter.", "search": "The learned potential PET-MAD relaxed 112 starts, which were made by docking it at random sites. It then tried 64 changes to the lowest. Another learned potential relaxed 144 more starts. DFT relaxed 5 of the proposed structures.", "known_errors": ["Against 9 binding energies of H, O and small molecules on Ru, Rh and Ir, derived from measurements, the mean absolute error was 0.33 eV (29% of the mean size) in rev-vdW-DF2, 0.49 (43%) in r²SCAN+rVV10, 0.33 (29%) in optB88-vdW and 0.29 (25%) in RPBE. In rev-vdW-DF2, all of them were too strong. RPBE's error is mostly that of NH₃ and two alkanes, which it binds too weakly or not at all. In rev-vdW-DF2, 7 differences between them of over 0.2 eV (0.61 on average) were 25% off, and 100% had the right sign. So rev-vdW-DF2 missed our pass mark (0.2 eV and 25%, with differences under 50% off and 85% right in sign). Trends between faces are barely tested. No measured case had a halogen, a precursor or a large ligand, or was on Mo or a compound.", "In all 26 whole reactions that were checked against tabulated enthalpies (of metal halides, carbonyls and RuO₄), all four methods put the way from the gaseous precursor to the film too far uphill, by a mean 1.6 to 1.9 eV a molecule (47% to 57% of the mean size). Their spread doesn't show this error, and how it's shared among the steps is unknown.", "A random 75 early fragments were searched again, about three times as hard and from another seed. In rev-vdW-DF2 that found a state over 0.1 eV lower (3% of a mean formation energy) in 6 of them, by at most 0.8 eV. The larger ones among them had had about 50 to 65 starts on PET-MAD, where later ones have 112."], "first_starts_that_became_something_else_on_PET-MAD": {"AlBrI* + I*": 11}, "adsorption_energy_eV": {"reaction": "AlBrI2(g) → AlBrI2*", "rev-vdW-DF2": -2.37, "r²SCAN+rVV10": -2.41, "optB88-vdW": -2.32, "RPBE": -1.34, "range": "1.07 eV, 51% of their mean size (0.09 eV without RPBE)", "signs": "agree"}, "formation_energy_eV": {"reaction": "Al(solid) + HBr(g) + 2 HI(g) → AlBrI2* + 1.5 H2(g)", "rev-vdW-DF2": -5.17, "r²SCAN+rVV10": -5.35, "optB88-vdW": -5.37, "RPBE": -4.09, "range": "1.28 eV, 26% of their mean size (0.20 eV without RPBE)", "signs": "agree"}, "desorption": {"about": "Whole, by detailed balance with an ideal gas, assuming that every collision sticks with no barrier, on 15 sites a nm². It may react sooner. The adsorbate's atoms vibrate harmonically on a rigid slab, with imaginary modes and those under 50 cm⁻¹ raised to that, which understates the entropy of what is loosely bound.", "°C": [200, 300, 400], "rev-vdW-DF2_zero_point_change_on_adsorbing_eV": 0.0, "free_energy_of_adsorption_at_10_Pa_eV": {"rev-vdW-DF2": [-0.99, -0.72, -0.45], "r²SCAN+rVV10": [-1.04, -0.77, -0.5], "optB88-vdW": [-0.95, -0.67, -0.41], "RPBE": [0.04, 0.31, 0.58]}, "log10_rate_constant_per_s": {"rev-vdW-DF2": [-7.0, -2.8, 0.2], "r²SCAN+rVV10": [-7.5, -3.2, -0.2], "optB88-vdW": [-6.5, -2.3, 0.5], "RPBE": [4.0, 6.3, 7.9], "range": [11.5, 9.5, 8.1], "range_without_RPBE": [1.0, 0.9, 0.7]}}, "in_rev-vdW-DF2": {"bonded": "Al to 4 Al and 1 Ti; Br to 1 Al; I to 1 Al (×2)", "bonds_to_the_slab_Å": {"Al1–Ti(s)": [2.66], "Al1–Al(s)": [2.88, 2.89, 2.95, 2.99], "Br2–Al(s)": [2.56], "I3–Al(s)": [3.01], "I4–Al(s)": [2.87]}, "own_bonds_Å": {"Al1–Br2": 2.56, "Al1–I3": 2.7, "Al1–I4": 2.75}, "bader_charge_e": -1.21, "bader_charges_e": {"Al1": 0.96, "Br2": -0.8, "I3": -0.68, "I4": -0.69}, "work_function_eV": {"clean": 4.3, "with_it": 4.65}, "d_band_centre_of_the_bonded_atoms_when_clean_eV": 1.23, "largest_move_of_a_slab_atom_Å": 0.1, "wavenumbers_cm-1": "18 26 32 54 64 72 89 101 113 220 260 267", "poses_and_their_eV_above_it_on_the_structures_mesh": [["Al to 4 Al and 1 Ti; Br to 1 Al; I to 1 Al (×2)", 0.0], ["Al to 4 Al and 1 Ti; Br to 1 Al; I to 1 Al (×2)", 0.02]], "structure_Å": "Al1 0.00 0.00 1.41; Br2 -1.67 -1.56 2.56; I3 2.04 -1.10 2.80; I4 -0.69 2.24 2.85; Ti(s) 0.02 0.05 -1.26; Al(s) -1.39 -2.14 0.08; Al(s) 1.41 2.20 -0.05; Al(s) 1.41 -2.11 0.03; Al(s) -1.38 2.24 0.07"}, "run_times": ["a search for a fragment's poses with the learned potential PET-MAD (88 atoms): 548 s on 16 vCPUs (Intel Xeon).", "relaxations with a learned potential, and not DFT (88 atoms): 14 s on one shared H100.", "rev-vdW-DF2 relaxation of a slab, 6 runs (84 to 88 atoms): 22 to 219 s each on 16 vCPUs (AMD EPYC, Intel Xeon).", "rev-vdW-DF2 single point on a slab, with a search for lower electronic states, 3 runs (84 to 88 atoms): 16 to 329 s each on 16 vCPUs (AMD EPYC, Intel Xeon).", "r²SCAN+rVV10 single point on a slab, with a search for lower electronic states, 2 runs (84 to 88 atoms): 81 to 87 s each on 16 vCPUs (AMD EPYC).", "optB88-vdW single point on a slab, with a search for lower electronic states, 2 runs (84 to 88 atoms): 23 to 26 s each on 16 vCPUs (AMD EPYC).", "RPBE single point on a slab, with a search for lower electronic states, 2 runs (84 to 88 atoms): 21 to 24 s each on 16 vCPUs (AMD EPYC).", "rev-vdW-DF2 force constants of an adsorbate by finite differences in the DFT code (88 atoms): 233 s on 16 vCPUs (AMD EPYC)."]}